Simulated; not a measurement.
{"formula": "CsYHgSe3", "space_group": "Cmcm", "property": "an insulator's gap by self-consistent GW, with excitons in the screening", "method": {"name": "QSGW with the vertex, starting from the crystal as relaxed in r²SCAN+rVV10", "program": "VASP 6.6.1; our DFT code", "as_run": ["QSGW with the vertex, by VASP on top of our DFT code's G₀W₀, on the structure that r²SCAN+rVV10 relaxed in our DFT code, without spin–orbit coupling or phonons. Starting from HSE06, the levels and orbitals are iterated in both G and the screening, first plainly and then with the attraction between electrons and holes in the screening."], "by_quantity": ["band gap, least direct gap: QSGW with the vertex"], "in_general": "Quasiparticle self-consistent GW, with a vertex that adds the attraction between electrons and holes to its screening, and so removes most of plain QSGW's excess. A like method missed measured gaps by 0.3 eV on average over 101 crystals (Großmann and colleagues, 2025). Spin–orbit coupling and phonons, which both narrow gaps, are left out. Our DFT code calculates the first step and VASP the further cycles. Our own scripts extrapolate the first step in plane waves and k-points, add the cycles' change, corrected for their coarse mesh, and interpolate onto denser bands.", "caveats": ["The vertex's step is from 6 k-points, with 48 filled bands and 34 empty ones. The numerical error is about ±0.23 eV, its largest part from the vertex's bands and cycles."]}, "notes": ["QSGW with the vertex, by VASP on top of our DFT code's G₀W₀, on the structure that r²SCAN+rVV10 relaxed in our DFT code, without spin–orbit coupling or phonons. Starting from HSE06, the levels and orbitals are iterated in both G and the screening, first plainly and then with the attraction between electrons and holes in the screening.", "The attraction between electrons and holes makes the electrons screen more strongly, and that is what narrows the gap."], "values": {"band_gap_by_QSGW_with_the_vertex_in_eV": 3.06, "least_direct_gap_by_QSGW_with_the_vertex_in_eV": 3.06}, "structure": {"cell": {"a": 4.237, "b": 15.836, "c": 11.044}, "sites": [["Cs", "4c", 0, 0.2563, 0.25], ["Y", "4a", 0, 0, 0], ["Hg", "4c", 0, 0.549, 0.25], ["Se", "4c", 0, 0.9401, 0.25], ["Se", "8f", 0, 0.3777, 0.5401]], "relaxed_in": "r²SCAN+rVV10", "starting_structure": "a measured one from the Crystallography Open Database"}, "notes_on_the_results": {"notes": ["Band gap by QSGW with the vertex: 3.06 eV, direct, at Γ.", "Between the two edge states HSE06 gives a gap of 2.36 eV, one step of GW from it gives 3.00, QSGW gives 3.27 and QSGW with the vertex gives 3.06.", "Spin–orbit coupling narrows r²SCAN's gap by 0.09 eV, which isn't included."], "on_the_method": {"uncertainty_of_the_calculation": {"band gap": "0.23 eV"}}}, "run_times": {"this_calculation": ["Our DFT code, G₀W₀@HSE06 quasiparticle energies with their ground state, 2 runs (12 atoms, 929 bands, 100 eV screening cutoff): 40 s (10 k-points) and 2.2 min (20 k-points) on 16 vCPUs (Intel Xeon).", "Our DFT code, G₀W₀@r²SCAN quasiparticle energies with their ground state, 2 runs (12 atoms, 4 k-points): 35 s (929 bands, 100 eV screening cutoff) and 75 s (993 bands, 105 eV screening cutoff) on 4 vCPUs (AMD EPYC).", "Our DFT code, G₀W₀@r²SCAN quasiparticle energies with their ground state (12 atoms, 4 k-points, 1,871 bands, 165 eV screening cutoff): 49 s on 16 vCPUs (AMD EPYC).", "Our DFT code, G₀W₀@r²SCAN quasiparticle energies with their ground state (12 atoms, 4 k-points, 3,615 bands, 260 eV screening cutoff): 97 s on 60 vCPUs (AMD EPYC).", "Our DFT code, r²SCAN+rVV10 single point with band energies, 2 runs (12 atoms, 24 k-points): 8 s (bands at 3 k-points) and 10 s (bands at 8 k-points) on 4 vCPUs (AMD EPYC).", "Our DFT code, r²SCAN single point, 2 runs (12 atoms): 8 s (24 k-points) and 15 s (120 k-points) on 4 vCPUs (AMD EPYC).", "Our DFT code, r²SCAN single point with band energies (12 atoms, 24 k-points, bands at 49 k-points): 21 s on 16 vCPUs (Intel Xeon).", "Our DFT code, r²SCAN single point with band energies (12 atoms, 24 k-points, bands at 4 k-points): 8 s on 4 vCPUs (AMD EPYC).", "Our DFT code, r²SCAN+SOC single point with band energies (12 atoms, 24 k-points, with a search for the band edges over many further k-points): 21 s on 16 vCPUs (Intel Xeon)."]}}